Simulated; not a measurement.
{"formula": "TiNiAu2", "space_group": "Pmmn", "property": "magnetic moments under pressure", "method": {"name": "r²SCAN, from cells of slightly less and more volume with the shape and atoms relaxed, at 0 K", "program": "dft", "known_error": "In our tests of r²SCAN on three strongly magnetic metals, the net moment's fall with pressure was within 12% of the measured one in two of them, but three times too small in YFe₂, and in 29 crystals whose d ln m/d ln V was 1 or more, another meta-GGA found no magnetic order in half, and typically differed by a factor of two in the rest."}, "notes": ["The values leave out spin–orbit coupling."], "caution": "The crystal's structure or ground state is in some doubt; see the notes after the results.", "structure": {"origin_choice": 2, "cell": {"a": 4.578, "b": 5.414, "c": 4.864}, "sites": [["Ti", "2a", 0.25, 0.25, 0.1439], ["Ni", "2b", 0.25, 0.75, 0.1471], ["Au", "4e", 0.25, 0.5015, 0.6678]], "relaxed_in": "r²SCAN", "starting_structure": "a calculated one from the Alexandria database"}, "values": {"log_moment_slope_with_log_volume": 9.19, "hydrostatic_bulk_modulus_GPa": 175}, "ground_state": {"method": "r²SCAN", "program": "dft", "energy_above_hull_meV_per_atom": 72, "magnetic_order": "antiferromagnetic", "kind_of_order_is_decided_in_this_method": false}, "notes_on_the_results": {"notes": ["With 2% less and more volume (steps of 0.02 in ln V), and the shape and atoms relaxed, in the same magnetic order, the pressure changes by +3.68 and −3.31 GPa, which is a bulk modulus of 175 GPa. Each 1% of volume changes a by 0.33%, b by 0.27% and c by 0.40%.", "The integral of the spin density's size, which is 0.12 μB per atom, changes by −18.42% when squeezed and by +18.32% when stretched, so d ln m/d ln V is 9.19.", "The remaining notes are on the crystal's structure and ground state.", "The magnetic order is undecided, since the lowest states are too close to rank with confidence. Only some starts reach its moments, and DFT often gives such a metal moments that the real one lacks, so this one's may not be real."]}, "run_times": {"this_property": ["r²SCAN relaxation in a fixed cell, 8 runs (16 atoms, 392 k-points, spin-polarised): from 42 s (2 steps) to 1.9 min (4 steps) on 16 vCPUs (Intel Xeon), summing to 11 min."]}}